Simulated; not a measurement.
{"formula": "ZrIr3", "space_group": "P6_3/mmc", "property": "Bader charges", "method": {"name": "r²SCAN, with Bader's analysis of the density", "program": "our DFT code", "known_error": "In our tests on over 100 crystals, our DFT code's and VASP's mean charges of an element differed by 0.01 e in the median, and by about 0.3 e at most, in perchlorates, where our DFT code's match a calculation with all the electrons."}, "notes": ["A Bader charge is not an oxidation state: in a salt it's usually smaller, and in an alloy it also counts how the atoms share the space.", "Our own script averages the atoms' charges, and gives any maximum of the density on a bond between two like atoms of a non-metal or metalloid to those atoms.", "Electrons between the atoms, as in an electride, count as an atom's unless the density has a maximum there.", "The values leave out spin–orbit coupling."], "values": {"mean_charges_e": {"Zr": 1.85, "Ir": -0.62}, "mean_basin_volumes_Å3": {"Zr": 11.1, "Ir": 17.1}}, "structure": {"cell": {"a": 5.635, "c": 4.535}, "sites": [["Zr", "2c", "1/3", "2/3", 0.25], ["Ir", "6h", 0.8385, 0.677, 0.25]], "relaxed_in": "r²SCAN", "starting_structure": "a calculated one from the Alexandria database"}, "ground_state": {"method": "r²SCAN", "program": "our DFT code", "energy_above_hull_meV_per_atom": 58, "magnetic_order": "none"}, "notes_on_the_results": {"notes": ["The remaining notes are on the crystal's structure and ground state.", "The crystal lies 58 meV per atom above another structure of this formula, a measured one (COD 1523584) in space group Pm-3m."]}, "run_times": {"this_property": ["Our DFT code, r²SCAN single point with Bader charges (8 atoms, 891 k-points): 17 s on 4 vCPUs (Intel Xeon)."]}}